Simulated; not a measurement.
{"formula": "La2Ni4IrSb3", "space_group": "P-4m2", "property": "Bader charges", "method": {"name": "r²SCAN, with Bader's analysis of the density", "program": "our DFT code", "known_error": "In our tests on over 100 crystals, our DFT code's and VASP's mean charges of an element differed by 0.01 e in the median, and by about 0.3 e at most, in perchlorates, where our DFT code's match a calculation with all the electrons."}, "notes": ["Sites are numbered by element in the order of the structure's list, and are given only where an element's atoms differ by 0.05 e or more.", "A Bader charge is not an oxidation state: in a salt it's usually smaller, and in an alloy it also counts how the atoms share the space.", "Our own script averages the atoms' charges, and gives any maximum of the density on a bond between two like atoms of a non-metal or metalloid to those atoms.", "Electrons between the atoms, as in an electride, count as an atom's unless the density has a maximum there.", "The values leave out spin–orbit coupling.", "The remaining notes are on the crystal's structure and ground state.", "The magnetic orders were compared without spin–orbit coupling, which is strong on Ir, and can change which is lowest.", "r²SCAN can give a metal moments that are too large, or that the real one lacks, and can choose the wrong order."], "caution": "The crystal's structure or ground state is in some doubt; see the notes after the results.", "values": {"mean_charges_e": {"La": 1.56, "Ni": -0.3, "Ir": -0.91, "Sb": -0.34}, "charges_of_unlike_sites_e": {"Sb1": -0.07, "Sb2": -0.47}, "mean_basin_volumes_Å3": {"La": 21.3, "Ni": 14.5, "Ir": 22.5, "Sb": 23.3}}, "structure": {"cell": {"a": 4.363, "c": 10.14}, "sites": [["La", "2g", 0, 0.5, 0.2495], ["Ni", "1a", 0, 0, 0], ["Ni", "1b", 0.5, 0.5, 0], ["Ni", "2g", 0, 0.5, 0.622], ["Ir", "1c", 0.5, 0.5, 0.5], ["Sb", "1d", 0, 0, 0.5], ["Sb", "2g", 0, 0.5, 0.8728]], "relaxed_in": "r²SCAN", "starting_structure": "a calculated one from the Alexandria database"}, "ground_state": {"method": "r²SCAN", "program": "our DFT code", "energy_above_hull_meV_per_atom": 76, "magnetic_order": "antiferromagnetic", "kind_of_order_is_decided_in_this_method": false}, "notes_on_the_results": {"notes": ["The remaining notes are on the crystal's structure and ground state.", "The magnetic order is undecided, since the lowest states are too close to rank with confidence."]}, "run_times": {"this_property": ["Our DFT code, r²SCAN single point with Bader charges (20 atoms, 256 k-points, spin-polarised): 81 s on 16 vCPUs (AMD EPYC)."]}}